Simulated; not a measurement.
{"step": "CH2C(C)NCHC* + O* → CHC(C)NCHC* + OH*", "face": "Ni(111)", "about": "Part of a network of reactions for the thermal atomic layer deposition of Ni on itself. The slab was cut from the crystal at rev-vdW-DF2's lattice (a = 3.497 Å), and is 6.1 Å thick, with its lowest 50% of atoms held. It's a magnet in rev-vdW-DF2, with up to 0.7 μB on an atom, and the learned potentials that proposed its structures take no spin. In rev-vdW-DF2's tests of this slab with Cl, CO and an adatom, a finer k-mesh than the energies' moved an energy of adsorption by up to 0.01 eV (0.8%), a wider cell (where the site was the same) by 0.007 eV (0.4%), and more held layers by 0.01 eV (0.6%), where the percentages are of those energies' mean size. r²SCAN+rVV10 makes the clean slab a stronger magnet than rev-vdW-DF2 does (0.81 μB an atom against 0.65), and can stand apart on it: counted from CH₄ and H₂, it puts a C atom 0.48 eV higher, against at most 0.13 on the pure metals without spin.", "method": "Plane-wave PAW DFT in our DFT code. rev-vdW-DF2 made the structures and vibrations, from starts that learned potentials proposed, and r²SCAN+rVV10, optB88-vdW and RPBE are single points on those structures. optB88-vdW is close kin to rev-vdW-DF2, so their agreement shows little, and RPBE has no dispersion, so it binds large fragments too weakly. A star marks what is adsorbed. Each fragment is alone in its cell on a clean face, where a film that grows is crowded and rough. Energies are electronic, with no zero-point energy unless they say so. The slab is Ni64, with its lowest 32 atoms held, in a cell of 0.85 nm² by 22.5 Å, with a dipole correction. Its k-mesh is 2×2 shifted for structures and 3×3 shifted for energies, which are extrapolated from a Gaussian smearing of 0.2 eV. Each energy had a search for lower electronic states. rev-vdW-DF2's also tested for a magnet, and the other methods have spin only where it found one. Wavenumbers are with the slab held still, so by the reduced mass the stretch of a bond to one of its atoms is too low, by up to about half where that atom is much the lighter. Reactants and products are each at their lowest found, and apart, from runs that aren't among those timed here. Atoms count as bonded within 1.22 times the sum of their covalent radii plus 0.1 Å, and hollows of different stacking aren't told apart.", "search": "The learned potential PET-MAD began 18 scans and 40 guesses with the bonds half made, and refined the lowest, which it also tried at 24 other places. Another learned potential climbed from 32 copies of the lowest tops. DFT tried 4 of the lowest paths, and a lower one may exist. Moves between sites and conformers are taken to be faster than the step. One calculator jumped between all these structures, which is the likely cause of any warning on its trajectory's energy.", "known_errors": ["Against 15 barriers of small molecules on Ru, Rh, Ir and NiAl, derived from measurements (three are those of functionals that match molecular beams, one of them RPBE), the mean absolute error was 0.41 eV (46% of the mean size) in rev-vdW-DF2, 0.50 (55%) in r²SCAN+rVV10, 0.35 (39%) in optB88-vdW and 0.16 (18%) in RPBE. On average rev-vdW-DF2 put the 7 from the gas 0.56 eV (77%) too low, the 5 splittings on the surface 0.29 eV (31%) too low and the 3 recombinations 0.28 eV (22%) too high. In rev-vdW-DF2, 29 differences between them of over 0.2 eV (0.87 on average) were 58% off, and 86% had the right sign. So rev-vdW-DF2 missed our pass mark (0.2 eV and 25%, with differences under 50% off and 85% right in sign). RPBE met it. Trends between faces are barely tested. No measured case had a halogen, a precursor or a large ligand, or was on Mo or a silicide.", "A random 162 steps were searched again on PET-MAD alone, about three times as hard and from another seed. In rev-vdW-DF2 its top was over 0.1 eV lower (about 14% of a typical barrier) in 24, and that much higher in 11. Only 10 of the lower ones were converged saddles that lead to the products, and those were at most 0.5 eV lower.", "As a test of the program alone, VASP made r²SCAN+rVV10 single points on the same structures for 1099 steps of smaller fragments without spin. Its barriers differed from our DFT code's by a mean 0.004 eV (0.6% of their mean size), and by at most 0.03."], "outcome": "The top is a saddle that was converged on DFT's forces, with a negative curvature along its mode. DFT relaxations from its two sides gave the structures before and after it. Those could stop at 0.05 eV/Å, so either may be a shelf and no true minimum.", "top_above_the_reactants_eV": {"rev-vdW-DF2": 1.32, "r²SCAN+rVV10": 1.29, "optB88-vdW": 1.36, "RPBE": 1.35, "range": "0.07 eV, 5% of their mean size (0.07 eV without RPBE)"}, "reaction_energy_eV": {"rev-vdW-DF2": 0.31, "r²SCAN+rVV10": 0.22, "optB88-vdW": 0.31, "RPBE": 0.35, "range": "0.13 eV, 44% of their mean size (0.09 eV without RPBE)", "signs": "agree"}, "rates": {"about": "By transition-state theory, at kT/h over the highest in free energy of the top and the two sides, with no tunnelling, diffusion or count of equivalent paths. Where two fragments meet, a constant is per site, and is to be multiplied by both coverages. The adsorbate's atoms vibrate harmonically on a rigid slab, with imaginary modes and those under 50 cm⁻¹ raised to that, which understates the entropy of what is loosely bound.", "°C": [200, 300, 400], "forward": {"rev-vdW-DF2_zero_point_change_to_the_top_eV": -0.15, "rev-vdW-DF2_prefactor_over_the_top_at_300_°C_per_s": "9.4e+12", "log10_rate_constant_per_s": {"rev-vdW-DF2": [0.4, 2.7, 4.3], "r²SCAN+rVV10": [0.8, 3.0, 4.5], "optB88-vdW": [0.0, 2.3, 4.0], "RPBE": [0.1, 2.4, 4.0], "range": [0.8, 0.7, 0.5], "range_without_RPBE": [0.8, 0.7, 0.5]}}, "backward": {"rev-vdW-DF2_zero_point_change_to_the_top_eV": -0.12, "rev-vdW-DF2_prefactor_over_the_top_at_300_°C_per_s": "6.0e+12", "log10_rate_constant_per_s": {"rev-vdW-DF2": [3.2, 4.9, 6.1], "r²SCAN+rVV10": [2.6, 4.4, 5.6], "optB88-vdW": [2.8, 4.6, 5.8], "RPBE": [3.4, 5.0, 6.2], "range": [0.8, 0.6, 0.6], "range_without_RPBE": [0.6, 0.5, 0.5]}}}, "in_rev-vdW-DF2": {"apart": {"CH2C(C)NCHC*": "C to 3 Ni (×3); C to 1 Ni", "O*": "O to 3 Ni", "CHC(C)NCHC*": "C to 3 Ni (×3); C to 1 Ni", "OH*": "O to 3 Ni"}, "along_the_path": {"before": {"eV_against_the_top_on_the_structures_mesh": -1.07, "parting_C7–H8_Å": 1.1, "forming_H8–O10_Å": 2.26, "bonded": "C to 3 Ni (×2); C to 1 Ni (×2); O to 3 Ni"}, "top": {"eV_against_the_top_on_the_structures_mesh": 0.0, "parting_C7–H8_Å": 1.51, "forming_H8–O10_Å": 1.24, "bonded": "C to 3 Ni (×3); C to 1 Ni; H to 1 Ni; O to 3 Ni"}, "after": {"eV_against_the_top_on_the_structures_mesh": -0.66, "parting_C7–H8_Å": 2.82, "forming_H8–O10_Å": 0.98, "bonded": "C to 3 Ni (×3); C to 1 Ni; O to 2 Ni"}}, "at_the_top": {"bonds_to_the_slab_Å": {"C1–Ni(s)": [1.83, 1.83, 1.9], "C5–Ni(s)": [2.06], "C6–Ni(s)": [1.82, 1.84, 1.9], "C7–Ni(s)": [2.03, 2.3, 2.31], "H8–Ni(s)": [1.8], "O10–Ni(s)": [1.88, 1.9, 2.06]}, "own_bonds_Å": {"C1–C2": 1.46, "C2–N4": 1.3, "N4–C5": 1.38, "C5–C6": 1.46, "C5–C7": 1.45, "H8–O10": 1.24}, "bader_charge_e": -1.73, "bader_charges_e": {"C1": -0.46, "C2": 0.66, "N4": -1.1, "C5": 0.37, "C6": -0.43, "C7": -0.38, "O10": -0.95}, "work_function_eV": {"clean": 5.33, "with_it": 5.19}, "d_band_centre_of_the_bonded_atoms_when_clean_eV": -1.46, "moment_of_the_cell_μB": {"clean": 41.45, "with_it": 38.08}, "largest_move_of_a_slab_atom_Å": 0.21, "wavenumbers_cm-1": "1598i 150 183 241 256 306 331 355 393 445 452 475 510 564 579 620 665 716 873 891 1004 1062 1113 1168 1204 1307 1362 1486 2934 3000", "structure_Å": "C1 0.00 0.00 1.21; C2 0.43 -0.36 2.56; H3 -0.23 -0.06 3.39; N4 1.52 -0.98 2.88; C5 2.45 -1.45 1.98; C6 2.25 -2.65 1.18; C7 3.67 -0.73 1.70; H8 4.95 -1.53 1.77; H9 3.82 0.18 2.31; O10 5.99 -2.07 1.37; Ni(s) 1.04 0.93 0.03; Ni(s) -0.25 -1.35 0.00; Ni(s) -1.38 0.82 0.20; Ni(s) 2.24 -1.20 -0.06; Ni(s) 3.46 -3.48 0.06; Ni(s) 1.01 -3.46 0.12; Ni(s) 4.69 -1.22 0.01; Ni(s) 3.51 0.88 0.06; Ni(s) 5.96 -3.48 0.11; Ni(s) 7.20 -1.30 0.11"}}, "run_times": ["a search for a fragment's poses with the learned potential PET-MAD (73 atoms): 608 s on 16 vCPUs (Intel Xeon).", "a search for a step's saddles with the learned potential PET-MAD (74 atoms): 1,032 s on 16 vCPUs (AMD EPYC).", "rev-vdW-DF2 search for a saddle and its ends in our DFT code, with the learned potential PET-MAD choosing the steps, 2 runs (74 atoms): 935 to 3,781 s each on 16 vCPUs (Intel Xeon).", "rev-vdW-DF2 relaxation of a slab in our DFT code (64 atoms): 78 s on 16 vCPUs (AMD EPYC).", "rev-vdW-DF2 single point on a slab in our DFT code, with a search for lower electronic states, 3 runs (64 to 74 atoms): 145 to 185 s each on 16 vCPUs (AMD EPYC, Intel Xeon).", "r²SCAN+rVV10 single point on a slab in our DFT code, with a search for lower electronic states, 2 runs (64 to 74 atoms): 550 to 955 s each on 16 vCPUs (Intel Xeon).", "optB88-vdW single point on a slab in our DFT code, with a search for lower electronic states, 2 runs (64 to 74 atoms): 158 to 169 s each on 16 vCPUs (AMD EPYC).", "RPBE single point on a slab in our DFT code, with a search for lower electronic states, 2 runs (64 to 74 atoms): 184 to 316 s each on 16 vCPUs (AMD EPYC, Intel Xeon).", "searches for saddles and their ends with a learned potential, and not DFT (74 atoms): 17 s on one shared H100.", "rev-vdW-DF2 force constants of an adsorbate by finite differences in our DFT code, 2 runs (74 atoms): 661 to 825 s each on 16 vCPUs (AMD EPYC)."]}